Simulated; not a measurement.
{"series": "Wet etching of SiH₂(OH)–BH₃⁻, with 3 further water molecules", "what_changes": "the etchant", "about": "These values are gathered from the members' own records, and the series may have further members that aren't given here. A pair of members is compared in the methods that have both. The methods disagree on it if two put it in opposite orders, each by more than any stated margin, and it's otherwise too close to tell if one is within that margin. Signs are counted likewise. A percentage is null where the mean size is within the margin. Agreement between methods doesn't show that they're right.", "quantities": [{"quantity": "the free-energy barrier at 25 °C, in kJ/mol, as the largest rise from the separate reactants, their complex or an intermediate", "methods_and_checks": ["Each cluster is a free molecule, whose name gives the bond that breaks after a dash, or as atoms 1 and 2 of its SMILES, and one step's rate isn't a film's etch rate. The functionals' values are def2-TZVPD single points by PySCF 2.15.1, in SMD water unless another continuum is named, on B3LYP-D4's structures, which a learned potential proposed, and with B3LYP-D4's vibrations. Any CCSD(T) is Psi4 1.11's DLPNO, with MP2's correction to the basis limit and ωB97M-V's solvation. The separate reactants are the cluster alone, and the etchant with its waters, each at 1 mol/L but for water, which is pure. Every method's barrier is along the path whose top is the lowest found by ωB97M-V, though it may start from a minimum beside that path, and every method's highest free energy is on that same path, which needn't be the lowest by the other methods. These calculations missed their check against measurements. ωB97M-V's barriers are 13 kJ/mol (17%) off on average for molecules in water, and order 49 of 53 clearly different pairs rightly, but its differences are about as far off as the measured ones are large. Against films' etch rates it's 27 kJ/mol (30%) off for Si, Ge and their compounds, and 44 (54%) too low for metals' oxides. It orders only 24 of 35 clear pairs of films rightly, and wrongly makes nitride faster than silica in dilute HF, and Ge slower than Si in H₂O₂.", {"for": ["OH⁻", "H₃O⁺ (hydrolysis)", "water, helped by H₃PO₄", "water, helped by NH₃", "OH⁻ with N(CH₃)₄⁺"], "about": "Water's own path also runs in such a bath, so a barrier above water's doesn't mean that this etchant slows the step."}, {"for": ["H₃O⁺ (hydrolysis)"], "about": "H₃O⁺ has to stay beside the bond, and one of its own few waters attacks, so its barrier is probably higher than in a bath. "}, {"for": ["HF with H₃O⁺", "F⁻ with NH₄⁺", "HF₂⁻ with NH₄⁺", "OH⁻ with N(CH₃)₄⁺", "H₂O₂ with HF, as an oxidant", "H₂O₂ with F⁻, as an oxidant", "H₂O₂ with NH₃, as an oxidant", "H₂O₂ with HCl, as an oxidant", "peracetic acid with HF, as an oxidant"], "about": "The etchant's parts start together, and the cost of bringing them together from a dilute bath is left out."}, {"for": ["H₂O₂, as an oxidant", "HO₂⁻, as an oxidant", "peracetic acid, as an oxidant", "H₂O₂ with HF, as an oxidant", "H₂O₂ with F⁻, as an oxidant", "H₂O₂ with NH₃, as an oxidant", "H₂O₂ with HCl, as an oxidant", "peracetic acid with HF, as an oxidant"], "about": "In our oxidations by peroxides, ωB97M-V is on average 14 kJ/mol (about 12% of the barrier) above CCSD(T) at 100 highest saddles whose O–O is over 1.7 Å, by up to 49, but on average level with it at 292 shorter ones. So a barrier with a long O–O is probably too high, and its choice between two mechanisms with unlike O–O lengths is unreliable."}, {"for": ["H₂O₂, as an oxidant", "HO₂⁻, as an oxidant", "peracetic acid, as an oxidant", "H₂O₂ with HF, as an oxidant", "H₂O₂ with F⁻, as an oxidant", "H₂O₂ with NH₃, as an oxidant", "H₂O₂ with HCl, as an oxidant", "peracetic acid with HF, as an oxidant", "ClO⁻, as an oxidant"], "about": "The products' complex is the lowest oxidised form that was found, which may lie further steps beyond the last saddle."}, {"for": ["ClO⁻, as an oxidant"], "about": "The search sought only the transfer of the oxidant's O, and not of its Cl, which may be much faster."}], "members": [{"member": "water", "note": "Direct.", "ωB97M-V": 146.5, "PBE0-D3(BJ)": 129.8, "r²SCAN-D4": 118.2, "LC-ωPBE-D3(BJ)": 140.1, "CCSD(T)": 148.1, "ωB97M-V in C-PCM": 143.8}, {"member": "OH⁻", "note": "Direct. Its record lists a doubt.", "ωB97M-V": 159.1, "PBE0-D3(BJ)": 150.1, "r²SCAN-D4": 135.9, "LC-ωPBE-D3(BJ)": 160.0, "CCSD(T)": 159.4, "ωB97M-V in C-PCM": 164.3}, {"member": "H₃O⁺ (hydrolysis)", "note": "Direct.", "PBE0-D3(BJ)": 63.2, "r²SCAN-D4": 59.5, "LC-ωPBE-D3(BJ)": 70.3, "CCSD(T)": 67.4, "ωB97M-V in C-PCM": 53.4}, {"member": "HF", "note": "Direct.", "ωB97M-V": 79.5, "PBE0-D3(BJ)": 73.2, "r²SCAN-D4": 64.7, "LC-ωPBE-D3(BJ)": 75.5, "CCSD(T)": 81.5, "ωB97M-V in C-PCM": 77.2}, {"member": "F⁻", "note": "Direct. Its record lists a doubt.", "ωB97M-V": 158.0, "PBE0-D3(BJ)": 146.7, "r²SCAN-D4": 132.0, "LC-ωPBE-D3(BJ)": 157.3, "CCSD(T)": 161.7, "ωB97M-V in C-PCM": 159.3}, {"member": "HF₂⁻", "note": "Direct. Its record lists a doubt.", "ωB97M-V": 126.8, "PBE0-D3(BJ)": 114.3, "r²SCAN-D4": 102.0, "LC-ωPBE-D3(BJ)": 123.5, "CCSD(T)": 134.6, "ωB97M-V in C-PCM": 127.2}, {"member": "HF with H₃O⁺", "note": "Direct. Its zero leaves out the coming together of HF and H₃O⁺ from a dilute bath, whose free energy is +21 kJ/mol by ωB97M-V at 1 mol/L, from three waters round each.", "ωB97M-V": 65.2, "PBE0-D3(BJ)": 57.5, "r²SCAN-D4": 49.8, "LC-ωPBE-D3(BJ)": 64.2, "CCSD(T)": 65.1, "ωB97M-V in C-PCM": 61.4}, {"member": "F⁻ with NH₄⁺", "note": "Direct. Its zero leaves out the coming together of F⁻ and NH₄⁺ from a dilute bath, whose free energy is −6 kJ/mol by ωB97M-V at 1 mol/L, from three waters round each.", "ωB97M-V": 137.7, "PBE0-D3(BJ)": 125.9, "r²SCAN-D4": 118.8, "LC-ωPBE-D3(BJ)": 139.4, "CCSD(T)": 140.5, "ωB97M-V in C-PCM": 123.1}, {"member": "HF₂⁻ with NH₄⁺", "note": "Direct. Its zero leaves out the coming together of HF₂⁻ and NH₄⁺ from a dilute bath, whose free energy is +11 kJ/mol by ωB97M-V at 1 mol/L, from three waters round each.", "ωB97M-V": 93.1, "PBE0-D3(BJ)": 83.4, "r²SCAN-D4": 74.5, "LC-ωPBE-D3(BJ)": 87.5, "CCSD(T)": 96.1, "ωB97M-V in C-PCM": 93.5}, {"member": "water, helped by H₃PO₄", "note": "Direct.", "ωB97M-V": 79.8, "PBE0-D3(BJ)": 64.7, "r²SCAN-D4": 59.8, "LC-ωPBE-D3(BJ)": 72.7, "ωB97M-V in C-PCM": 72.8}, {"member": "water, helped by NH₃", "note": "Direct.", "ωB97M-V": 148.9, "PBE0-D3(BJ)": 131.2, "r²SCAN-D4": 120.3, "LC-ωPBE-D3(BJ)": 141.8, "CCSD(T)": 152.3, "ωB97M-V in C-PCM": 146.9}, {"member": "OH⁻ with N(CH₃)₄⁺", "note": "Direct. Its zero leaves out the coming together of C₄H₁₂N⁺ and OH⁻ from a dilute bath, whose free energy is +6 kJ/mol by ωB97M-V at 1 mol/L, from three waters round each.", "ωB97M-V": 142.0, "PBE0-D3(BJ)": 134.0, "r²SCAN-D4": 121.8, "LC-ωPBE-D3(BJ)": 140.5, "ωB97M-V in C-PCM": 147.2}, {"member": "NH₂O⁻", "note": "Direct. Its record lists a doubt.", "ωB97M-V": 135.7, "PBE0-D3(BJ)": 123.0, "r²SCAN-D4": 106.4, "LC-ωPBE-D3(BJ)": 135.8, "CCSD(T)": 137.5, "ωB97M-V in C-PCM": 141.7}, {"member": "H₂O₂, as an oxidant", "note": "Oxidation in one step. Its record lists a doubt.", "ωB97M-V": 143.8, "PBE0-D3(BJ)": 119.5, "r²SCAN-D4": 76.3, "LC-ωPBE-D3(BJ)": 171.1, "CCSD(T)": 124.1, "ωB97M-V in C-PCM": 136.1}, {"member": "HO₂⁻, as an oxidant", "note": "Oxidation in one step. Its record lists a doubt.", "ωB97M-V": 101.2, "PBE0-D3(BJ)": 93.3, "r²SCAN-D4": 57.7, "LC-ωPBE-D3(BJ)": 126.0, "CCSD(T)": 90.4, "ωB97M-V in C-PCM": 100.0}, {"member": "peracetic acid, as an oxidant", "note": "Oxidation in one step.", "ωB97M-V": 106.9, "PBE0-D3(BJ)": 88.9, "r²SCAN-D4": 52.6, "LC-ωPBE-D3(BJ)": 130.2, "ωB97M-V in C-PCM": 103.4}, {"member": "H₂O₂ with HF, as an oxidant", "note": "Oxidation in one step. Its zero leaves out the coming together of HF and H₂O₂ from a dilute bath, whose free energy is +10 kJ/mol by ωB97M-V at 1 mol/L, from three waters round each. Its record lists a doubt.", "ωB97M-V": 133.8, "PBE0-D3(BJ)": 109.0, "r²SCAN-D4": 67.1, "LC-ωPBE-D3(BJ)": 160.5, "CCSD(T)": 110.4, "ωB97M-V in C-PCM": 124.5}, {"member": "H₂O₂ with F⁻, as an oxidant", "note": "Oxidation in one step. Its zero leaves out the coming together of F⁻ and H₂O₂ from a dilute bath, whose free energy is −6 kJ/mol by ωB97M-V at 1 mol/L, from three waters round each. Its record lists a doubt.", "ωB97M-V": 150.0, "PBE0-D3(BJ)": 140.4, "r²SCAN-D4": 108.5, "LC-ωPBE-D3(BJ)": 171.5, "CCSD(T)": 152.4, "ωB97M-V in C-PCM": 148.0}, {"member": "H₂O₂ with NH₃, as an oxidant", "note": "Oxidation in one step. Its zero leaves out the coming together of NH₃ and H₂O₂ from a dilute bath, whose free energy is +3 kJ/mol by ωB97M-V at 1 mol/L, from three waters round each.", "ωB97M-V": 111.2, "PBE0-D3(BJ)": 100.5, "r²SCAN-D4": 62.2, "LC-ωPBE-D3(BJ)": 133.5, "CCSD(T)": 99.0, "ωB97M-V in C-PCM": 115.5}, {"member": "H₂O₂ with HCl, as an oxidant", "note": "Oxidation in one step. Its zero leaves out the coming together of Cl⁻, H₃O⁺ and H₂O₂ from a dilute bath, whose free energy is +42 kJ/mol by ωB97M-V at 1 mol/L, from three waters round each. Its record lists a doubt.", "ωB97M-V": 118.3, "PBE0-D3(BJ)": 97.9, "r²SCAN-D4": 69.7, "LC-ωPBE-D3(BJ)": 136.0, "CCSD(T)": 114.6, "ωB97M-V in C-PCM": 125.6}, {"member": "peracetic acid with HF, as an oxidant", "note": "Oxidation in one step. Its zero leaves out the coming together of C₂H₄O₃ and HF from a dilute bath, whose free energy is +7 kJ/mol by ωB97M-V at 1 mol/L, from three waters round each. Its record lists a doubt.", "ωB97M-V": 99.3, "PBE0-D3(BJ)": 80.1, "r²SCAN-D4": 44.6, "LC-ωPBE-D3(BJ)": 120.2, "ωB97M-V in C-PCM": 94.1}, {"member": "ClO⁻, as an oxidant", "note": "Oxidation in one step. Its record lists a doubt.", "ωB97M-V": 82.5, "PBE0-D3(BJ)": 77.3, "r²SCAN-D4": 53.0, "LC-ωPBE-D3(BJ)": 100.7, "CCSD(T)": 80.9, "ωB97M-V in C-PCM": 85.6}]}, {"quantity": "the path's highest free energy above the separate reactants at 25 °C, in kJ/mol", "methods_and_checks": ["Each cluster is a free molecule, whose name gives the bond that breaks after a dash, or as atoms 1 and 2 of its SMILES, and one step's rate isn't a film's etch rate. The functionals' values are def2-TZVPD single points by PySCF 2.15.1, in SMD water unless another continuum is named, on B3LYP-D4's structures, which a learned potential proposed, and with B3LYP-D4's vibrations. Any CCSD(T) is Psi4 1.11's DLPNO, with MP2's correction to the basis limit and ωB97M-V's solvation. The separate reactants are the cluster alone, and the etchant with its waters, each at 1 mol/L but for water, which is pure. Every method's barrier is along the path whose top is the lowest found by ωB97M-V, though it may start from a minimum beside that path, and every method's highest free energy is on that same path, which needn't be the lowest by the other methods. These calculations missed their check against measurements. ωB97M-V's barriers are 13 kJ/mol (17%) off on average for molecules in water, and order 49 of 53 clearly different pairs rightly, but its differences are about as far off as the measured ones are large. Against films' etch rates it's 27 kJ/mol (30%) off for Si, Ge and their compounds, and 44 (54%) too low for metals' oxides. It orders only 24 of 35 clear pairs of films rightly, and wrongly makes nitride faster than silica in dilute HF, and Ge slower than Si in H₂O₂.", {"for": ["OH⁻", "H₃O⁺ (hydrolysis)", "water, helped by H₃PO₄", "water, helped by NH₃", "OH⁻ with N(CH₃)₄⁺"], "about": "Water's own path also runs in such a bath, so a barrier above water's doesn't mean that this etchant slows the step."}, {"for": ["H₃O⁺ (hydrolysis)"], "about": "H₃O⁺ has to stay beside the bond, and one of its own few waters attacks, so its barrier is probably higher than in a bath. "}, {"for": ["HF with H₃O⁺", "F⁻ with NH₄⁺", "HF₂⁻ with NH₄⁺", "OH⁻ with N(CH₃)₄⁺", "H₂O₂ with HF, as an oxidant", "H₂O₂ with F⁻, as an oxidant", "H₂O₂ with NH₃, as an oxidant", "H₂O₂ with HCl, as an oxidant", "peracetic acid with HF, as an oxidant"], "about": "The etchant's parts start together, and the cost of bringing them together from a dilute bath is left out."}, {"for": ["H₂O₂, as an oxidant", "HO₂⁻, as an oxidant", "peracetic acid, as an oxidant", "H₂O₂ with HF, as an oxidant", "H₂O₂ with F⁻, as an oxidant", "H₂O₂ with NH₃, as an oxidant", "H₂O₂ with HCl, as an oxidant", "peracetic acid with HF, as an oxidant"], "about": "In our oxidations by peroxides, ωB97M-V is on average 14 kJ/mol (about 12% of the barrier) above CCSD(T) at 100 highest saddles whose O–O is over 1.7 Å, by up to 49, but on average level with it at 292 shorter ones. So a barrier with a long O–O is probably too high, and its choice between two mechanisms with unlike O–O lengths is unreliable."}, {"for": ["H₂O₂, as an oxidant", "HO₂⁻, as an oxidant", "peracetic acid, as an oxidant", "H₂O₂ with HF, as an oxidant", "H₂O₂ with F⁻, as an oxidant", "H₂O₂ with NH₃, as an oxidant", "H₂O₂ with HCl, as an oxidant", "peracetic acid with HF, as an oxidant", "ClO⁻, as an oxidant"], "about": "The products' complex is the lowest oxidised form that was found, which may lie further steps beyond the last saddle."}, {"for": ["ClO⁻, as an oxidant"], "about": "The search sought only the transfer of the oxidant's O, and not of its Cl, which may be much faster."}], "members": [{"member": "water", "ωB97M-V": 146.5, "PBE0-D3(BJ)": 129.8, "r²SCAN-D4": 118.2, "LC-ωPBE-D3(BJ)": 140.1, "CCSD(T)": 148.1, "ωB97M-V in C-PCM": 143.8}, {"member": "OH⁻", "ωB97M-V": 159.1, "PBE0-D3(BJ)": 150.1, "r²SCAN-D4": 135.9, "LC-ωPBE-D3(BJ)": 160.0, "CCSD(T)": 159.4, "ωB97M-V in C-PCM": 164.3}, {"member": "H₃O⁺ (hydrolysis)", "PBE0-D3(BJ)": 63.2, "r²SCAN-D4": 59.5, "LC-ωPBE-D3(BJ)": 70.3, "CCSD(T)": 67.4, "ωB97M-V in C-PCM": 53.4}, {"member": "HF", "ωB97M-V": 79.5, "PBE0-D3(BJ)": 73.2, "r²SCAN-D4": 64.7, "LC-ωPBE-D3(BJ)": 75.5, "CCSD(T)": 81.5, "ωB97M-V in C-PCM": 77.2}, {"member": "F⁻", "ωB97M-V": 158.0, "PBE0-D3(BJ)": 146.7, "r²SCAN-D4": 132.0, "LC-ωPBE-D3(BJ)": 157.3, "CCSD(T)": 161.7, "ωB97M-V in C-PCM": 159.3}, {"member": "HF₂⁻", "ωB97M-V": 126.8, "PBE0-D3(BJ)": 114.3, "r²SCAN-D4": 102.0, "LC-ωPBE-D3(BJ)": 123.5, "CCSD(T)": 134.6, "ωB97M-V in C-PCM": 127.2}, {"member": "HF with H₃O⁺", "ωB97M-V": 65.2, "PBE0-D3(BJ)": 57.5, "r²SCAN-D4": 49.8, "LC-ωPBE-D3(BJ)": 64.2, "CCSD(T)": 65.1, "ωB97M-V in C-PCM": 51.2}, {"member": "F⁻ with NH₄⁺", "ωB97M-V": 137.7, "PBE0-D3(BJ)": 125.9, "r²SCAN-D4": 118.8, "LC-ωPBE-D3(BJ)": 139.4, "CCSD(T)": 140.5, "ωB97M-V in C-PCM": 123.1}, {"member": "HF₂⁻ with NH₄⁺", "ωB97M-V": 93.1, "PBE0-D3(BJ)": 83.4, "r²SCAN-D4": 74.5, "LC-ωPBE-D3(BJ)": 87.5, "CCSD(T)": 96.1, "ωB97M-V in C-PCM": 93.5}, {"member": "water, helped by H₃PO₄", "ωB97M-V": 79.8, "PBE0-D3(BJ)": 64.7, "r²SCAN-D4": 59.8, "LC-ωPBE-D3(BJ)": 72.7, "ωB97M-V in C-PCM": 72.8}, {"member": "water, helped by NH₃", "ωB97M-V": 148.9, "PBE0-D3(BJ)": 131.2, "r²SCAN-D4": 120.3, "LC-ωPBE-D3(BJ)": 141.8, "CCSD(T)": 152.3, "ωB97M-V in C-PCM": 146.9}, {"member": "OH⁻ with N(CH₃)₄⁺", "ωB97M-V": 142.0, "PBE0-D3(BJ)": 134.0, "r²SCAN-D4": 121.8, "LC-ωPBE-D3(BJ)": 140.5, "ωB97M-V in C-PCM": 147.2}, {"member": "NH₂O⁻", "ωB97M-V": 135.7, "PBE0-D3(BJ)": 123.0, "r²SCAN-D4": 106.4, "LC-ωPBE-D3(BJ)": 135.8, "CCSD(T)": 137.5, "ωB97M-V in C-PCM": 141.7}, {"member": "H₂O₂, as an oxidant", "ωB97M-V": 143.8, "PBE0-D3(BJ)": 119.5, "r²SCAN-D4": 76.3, "LC-ωPBE-D3(BJ)": 171.1, "CCSD(T)": 124.1, "ωB97M-V in C-PCM": 136.1}, {"member": "HO₂⁻, as an oxidant", "ωB97M-V": 101.2, "PBE0-D3(BJ)": 93.3, "r²SCAN-D4": 57.7, "LC-ωPBE-D3(BJ)": 126.0, "CCSD(T)": 90.4, "ωB97M-V in C-PCM": 100.0}, {"member": "peracetic acid, as an oxidant", "ωB97M-V": 106.9, "PBE0-D3(BJ)": 88.9, "r²SCAN-D4": 52.6, "LC-ωPBE-D3(BJ)": 130.2, "ωB97M-V in C-PCM": 103.4}, {"member": "H₂O₂ with HF, as an oxidant", "ωB97M-V": 133.8, "PBE0-D3(BJ)": 109.0, "r²SCAN-D4": 67.1, "LC-ωPBE-D3(BJ)": 160.5, "CCSD(T)": 110.4, "ωB97M-V in C-PCM": 124.5}, {"member": "H₂O₂ with F⁻, as an oxidant", "ωB97M-V": 150.0, "PBE0-D3(BJ)": 140.4, "r²SCAN-D4": 108.5, "LC-ωPBE-D3(BJ)": 171.5, "CCSD(T)": 152.4, "ωB97M-V in C-PCM": 148.0}, {"member": "H₂O₂ with NH₃, as an oxidant", "ωB97M-V": 111.2, "PBE0-D3(BJ)": 100.5, "r²SCAN-D4": 62.2, "LC-ωPBE-D3(BJ)": 133.5, "CCSD(T)": 99.0, "ωB97M-V in C-PCM": 115.5}, {"member": "H₂O₂ with HCl, as an oxidant", "ωB97M-V": 110.2, "PBE0-D3(BJ)": 93.4, "r²SCAN-D4": 58.1, "LC-ωPBE-D3(BJ)": 131.8, "CCSD(T)": 100.5, "ωB97M-V in C-PCM": 98.4}, {"member": "peracetic acid with HF, as an oxidant", "ωB97M-V": 99.3, "PBE0-D3(BJ)": 80.1, "r²SCAN-D4": 44.6, "LC-ωPBE-D3(BJ)": 120.2, "ωB97M-V in C-PCM": 94.1}, {"member": "ClO⁻, as an oxidant", "ωB97M-V": 82.5, "PBE0-D3(BJ)": 77.3, "r²SCAN-D4": 53.0, "LC-ωPBE-D3(BJ)": 100.7, "CCSD(T)": 80.9, "ωB97M-V in C-PCM": 85.6}]}, {"quantity": "the free energy of the whole reaction with the neutral reagent, between separate molecules with no explicit water at 25 °C, in kJ/mol", "methods_and_checks": ["Each cluster is a free molecule, whose name gives the bond that breaks after a dash, or as atoms 1 and 2 of its SMILES, and one step's rate isn't a film's etch rate. The functionals' values are def2-TZVPD single points by PySCF 2.15.1, in SMD water unless another continuum is named, on B3LYP-D4's structures, which a learned potential proposed, and with B3LYP-D4's vibrations. Any CCSD(T) is Psi4 1.11's DLPNO, with MP2's correction to the basis limit and ωB97M-V's solvation. The separate reactants are the cluster alone, and the etchant with its waters, each at 1 mol/L but for water, which is pure.", "Against eight measured equilibria, ωB97M-V's net reactions are 28 kJ/mol (109%) too favourable for the four in which HF replaces a borate's OH, and 6 (47%) off on average for the rest.", {"for": ["HF"], "about": "Against the NBS tables (Wagman et al., J. Phys. Chem. Ref. Data 11, Suppl. 2, 1982), ωB97M-V in SMD hydrates a lone HF 14 kJ/mol (43%) too weakly, and a water 4 kJ/mol (16%) too strongly, which by itself makes the side with HF too high."}], "members": [{"member": "water", "ωB97M-V": -101.6, "PBE0-D3(BJ)": -87.7, "r²SCAN-D4": -99.8, "LC-ωPBE-D3(BJ)": -93.5, "CCSD(T)": -99.8, "ωB97M-V in C-PCM": -100.9}, {"member": "HF", "ωB97M-V": -135.4, "PBE0-D3(BJ)": -119.8, "r²SCAN-D4": -135.1, "LC-ωPBE-D3(BJ)": -126.3, "CCSD(T)": -134.0, "ωB97M-V in C-PCM": -132.2}, {"member": "H₂O₂, as an oxidant", "ωB97M-V": -477.3, "PBE0-D3(BJ)": -457.5, "r²SCAN-D4": -468.5, "LC-ωPBE-D3(BJ)": -468.9, "CCSD(T)": -489.1, "ωB97M-V in C-PCM": -475.6}, {"member": "peracetic acid, as an oxidant", "ωB97M-V": -480.7, "PBE0-D3(BJ)": -458.5, "r²SCAN-D4": -462.4, "LC-ωPBE-D3(BJ)": -473.3, "CCSD(T)": -489.8, "ωB97M-V in C-PCM": -477.0}, {"member": "H₂SO₅, as an oxidant", "ωB97M-V": -499.5, "PBE0-D3(BJ)": -479.6, "r²SCAN-D4": -483.1, "LC-ωPBE-D3(BJ)": -494.6, "CCSD(T)": -508.9, "ωB97M-V in C-PCM": -496.9}], "agreement": {"margin": 4.0, "all methods": {"on_each_member's_sign": {"agree": 5, "disagree": 0}, "on_each_pair's_order": {"agree": 9, "disagree": 1}}, "PBE0-D3(BJ) against ωB97M-V": {"on_each_member's_sign": {"agree": 5, "disagree": 0}, "on_each_pair's_order": {"agree": 9, "disagree": 0, "too_close_to_tell": 1}, "mean_difference": 18.3, "mean_absolute_difference_as_percent_of_the_mean_size": 5.4, "mean_absolute_difference_in_changes_between_members_as_percent_of_their_mean_size": 1.8}, "r²SCAN-D4 against ωB97M-V": {"on_each_member's_sign": {"agree": 5, "disagree": 0}, "on_each_pair's_order": {"agree": 9, "disagree": 0, "too_close_to_tell": 1}, "mean_difference": 9.12, "mean_absolute_difference_as_percent_of_the_mean_size": 2.7, "mean_absolute_difference_in_changes_between_members_as_percent_of_their_mean_size": 4.4}, "LC-ωPBE-D3(BJ) against ωB97M-V": {"on_each_member's_sign": {"agree": 5, "disagree": 0}, "on_each_pair's_order": {"agree": 9, "disagree": 0, "too_close_to_tell": 1}, "mean_difference": 7.58, "mean_absolute_difference_as_percent_of_the_mean_size": 2.2, "mean_absolute_difference_in_changes_between_members_as_percent_of_their_mean_size": 0.8}, "CCSD(T) against ωB97M-V": {"on_each_member's_sign": {"agree": 5, "disagree": 0}, "on_each_pair's_order": {"agree": 9, "disagree": 0, "too_close_to_tell": 1}, "mean_difference": -5.42, "mean_absolute_difference_as_percent_of_the_mean_size": 2.0, "mean_absolute_difference_in_changes_between_members_as_percent_of_their_mean_size": 3.3}, "ωB97M-V in C-PCM against ωB97M-V": {"on_each_member's_sign": {"agree": 5, "disagree": 0}, "on_each_pair's_order": {"agree": 9, "disagree": 0, "too_close_to_tell": 1}, "mean_difference": 2.38, "mean_absolute_difference_as_percent_of_the_mean_size": 0.7, "mean_absolute_difference_in_changes_between_members_as_percent_of_their_mean_size": 0.7}}}]}